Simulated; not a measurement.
{"formula": "SrIr2Ga9", "space_group": "P6/mmm", "property": "electric field gradients and quadrupole couplings", "method": {"name": "r²SCAN", "program": "our DFT code", "known_error": "In our tests on 74 crystals, 83 quadrupole couplings of various elements lay typically 10% from the measured ones, and within 25% four times in five, though small ones can be far off."}, "notes": ["The gradients are for atoms at rest. Vzz is the tensor's principal value of largest size. A coupling is the size of eQVzz/h, for the isotope's tabulated quadrupole moment Q (Stone, IAEA, INDC(NDS)-0833, 2021). A site's number counts its element's sites in the structure's order. The gradients are calculated with harder PAW data than usual, which can change the gradients at elements other than Ir by about a tenth.", "Spin–orbit coupling is left out, which can move the gradients at and beside Ir. In our tests it moved some heavy elements' by next to nothing, and Bi's in Bi₂Se₃ by over half.", "The gradient at Ir is less sure than the known error says. In our repeats of gradients over 0.3 × 10²¹ V/m² that passed our other checks, our DFT code's and VASP's sizes differed by over a quarter at 17 of 48 sites of Ni and 12 of 44 of Ir, against 4% of all others."], "caution": "Some of these results are doubtful; see the notes after them.", "values": {"sites": {"Sr": {"Vzz_1e21_V_per_m2": -1.17, "asymmetry": 0.0, "isotope": "87Sr", "quadrupole_coupling_size_MHz": 8.59, "highest_NQR_line_MHz": 1.43}, "Ga1": {"Vzz_1e21_V_per_m2": -22.2, "asymmetry": 0.27, "isotope": "69Ga", "quadrupole_coupling_size_MHz": 91.8, "highest_NQR_line_MHz": 46.4}, "Ga2": {"Vzz_1e21_V_per_m2": 2.42, "asymmetry": 0.24, "isotope": "69Ga", "quadrupole_coupling_size_MHz": 10.0, "highest_NQR_line_MHz": 5.05}}}, "structure": {"cell": {"a": 8.127, "c": 3.931}, "sites": [["Sr", "1a", 0, 0, 0], ["Ir", "2c", "1/3", "2/3", 0], ["Ga", "3f", 0.5, 0, 0], ["Ga", "6m", 0.2033, 0.4066, 0.5]], "relaxed_in": "r²SCAN", "starting_structure": "a calculated one from the Alexandria database"}, "ground_state": {"method": "r²SCAN", "program": "our DFT code", "energy_above_hull_meV_per_atom": 35, "magnetic_order": "none"}, "notes_on_the_results": {"notes": ["At Ir, a coarser mesh of k-points changes the gradient by 14%.", "By Löwdin's projections, Ir's d orbitals hold 8.08 electrons, and dxy + dx²−y² − (dxz + dyz)/2 − dz² is −0.14, with z along the axis of Vzz. These counts move charge from anions to cations, so they compare only between sites with like neighbours, and to about 0.03 electron. A positive imbalance makes Vzz more positive, but uneven p orbitals, which aren't counted, often outweigh it.", "At Sr, Ga1 and Ga2, a coarser mesh of k-points may change the gradient by up to a quarter, or by 0.04 × 10²¹ V/m² where it is small."]}, "run_times": {"this_property": ["Our DFT code, r²SCAN single point with electric field gradients (12 atoms, 1,024 k-points, 800 eV cutoff): 40 s on 16 vCPUs (AMD EPYC).", "Our DFT code, r²SCAN single point with electric field gradients (12 atoms, 468 k-points, 800 eV cutoff): 65 s on 4 vCPUs (AMD EPYC).", "Our DFT code, r²SCAN single point (12 atoms, 468 k-points): 31 s on 4 vCPUs (AMD EPYC).", "Together these used 17 vCPU-minutes."]}}